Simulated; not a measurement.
{"formula": "CsZn2In2F7", "space_group": "R32", "property": "band gap", "method": {"name": "HSE06, without phonons or spin–orbit coupling, but for the values that name the coupling", "program": "dft", "known_error": "In our tests on 31 oxides and halides of Zn, Cd, Ga, In, Ge, Sn or Sb, HSE06's gap was nearly always narrower than the measured one, by 0.55 eV on average."}, "notes": ["HSE06's band edges were sought on its k-mesh, at points where the ground state's bands lie at or near their edges, and where its own levels pointed to a narrower gap. So a place that symmetry doesn't fix is usually taken from those bands, and is only rough.", "Coordinates of k are in the reciprocal axes of the conventional cell."], "structure": {"cell": {"a": 5.997, "c": 23.556}, "sites": [["Cs", "3a", 0, 0, 0], ["Zn", "6c", 0, 0, 0.4183], ["In", "6c", 0, 0, 0.2023], ["F", "3b", 0, 0, 0.5], ["F", "18f", 0.0163, 0.4698, 0.9344]], "relaxed_in": "r²SCAN", "starting_structure": "a calculated one from the Alexandria database"}, "values": {"band_gap_eV": 2.23, "gap_type": "indirect", "valence_top_at": "Γ", "conduction_bottom_at": "near k = (0.34, 0.33, 0.01)", "least_direct_gap_eV": 2.97, "least_direct_gap_at": "zone-boundary point k = (0, 0, 1.5)", "band_gap_with_spin_orbit_eV": 2.23}, "ground_state": {"method": "r²SCAN", "program": "dft", "energy_above_hull_meV_per_atom": 94, "band_gap_eV": 1.84, "magnetic_order": "none"}, "notes_on_the_results": {"notes": ["Spin–orbit coupling doesn't change the gap in r²SCAN on this structure, and so is taken not to change HSE06's."]}, "run_times": {"this_property": ["HSE06 single point with band energies (12 atoms, 49 k-points, bands at 3 k-points): 17 s on 16 vCPUs (AMD EPYC).", "r²SCAN+SOC single point with band energies (12 atoms, 49 k-points, with a search for the band edges over many further k-points): 51 s on 16 vCPUs (Intel Xeon).", "Together these used 18 vCPU-minutes.", "Of these, the runs added for a study of the band edges with spin–orbit coupling (methods run: r²SCAN+SOC) used 14 vCPU-minutes.", "A calculation may also rest on runs that weren't added for it."]}}